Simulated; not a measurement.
{"material": "amorphous Sb₂₄Te₄₆Se₃₀", "family": "infrared chalcogenide glasses", "design": {"base": "Te", "second": "Se", "second_percent": 30, "third": "Sb", "third_percent": 24, "fourth": null, "fourth_percent": 0}, "nominal_atomic_percent": {"Sb": 24.0, "Se": 30.0, "Te": 46.0}, "method": "A learned potential (a NEP) made 4 melts of about 100 atoms at 1400 K. The DFT code then cooled them on r²SCAN+rVV10's own forces, from 1200 to 300 K at 14 K/ps under 0.3 GPa, at Γ, with large-core PAW datasets, a cutoff of 300 eV, a smearing of 0.15 eV, steps of 10 fs and a loose convergence of the electrons. It then relaxed the atoms and the volume at 0 K, with its usual datasets. The load was chosen to bring six trial glasses near their measured densities when a learned potential cooled them. So fast a quench leaves more disorder than a real glass has, and the composition may really crystallise or unmix. The DFT code calculated the cells in r²SCAN+rVV10 at Γ, without spin. A cell counts as relaxed if no force is over 0.15 eV/Å. A learned potential proposes how the ions follow a strain or a field, and directions in which it slides are pinned. That can leave one cell's modulus a fifth too high. The moduli are Voigt's averages, an upper bound. Neighbours are counted within 0.4 Å of the sum of their covalent radii but not across four-membered rings, and their means are over the atoms. The mean bond length averages each kind of bond's median. The formation energy is from the elements' crystals, in the same build and at the same cutoff but on their own k-meshes, with no correction. The electrons' responses are plain r²SCAN's. ε∞ and the Born charges are by perturbation theory, on a shifted 2×2×2 mesh. The spectrum is the DFT code's, of independent electrons on a 2×2×2 mesh, with the empty bands raised by HSE06's shift. Tauc's line is fitted where α is 100,000 to 400,000 per cm. The index is at 1550 nm, from that spectrum alone. The index leaves out the defects' absorption, below the Tauc gap or under 0.25 eV in r²SCAN. From that cut up to the foot of the range of Tauc's fit, or to 0.2 eV above the cut if that is higher, ε₂ is capped by a curve of Tauc's form, (1 − cut/E)², which is scaled to meet the spectrum there, so that ε₂ falls to zero with no step. That shape is a choice. The index's standard error holds the cut and the cap still. A nearly gapless cell's index can be a fifth from the others'. In plain r²SCAN the mean gap of the cells is 0.68 eV at Γ, but 0.55 eV on the spectrum's mesh, so a gap at Γ can overstate a cell's band gap.", "check_against_measurements": "None of these values has been checked against measurements.", "density_g_per_cm3": {"mean": 5.435, "standard_error": 0.055, "cells": 4}, "youngs_modulus_gpa": null, "refractive_index": {"mean": 3.917, "standard_error": 0.102, "cells": 4}, "static_dielectric_constant": {"mean": 29.287, "standard_error": 4.243, "cells": 3}, "tauc_gap_ev": {"mean": 0.911, "standard_error": 0.054, "cells": 4}, "mean_coordination": {"mean": 2.365, "standard_error": 0.054, "cells": 4}, "mean_bond_length_angstrom": {"mean": 2.727, "standard_error": 0.01, "cells": 4}, "formation_energy_ev_per_atom": {"mean": -0.023, "standard_error": 0.005, "cells": 4}, "reuss_lower_bound_on_youngs_modulus_gpa": null, "neighbours": {"Sb": {"Se": {"number": 1.844, "median_distance_angstrom": 2.638}, "Te": {"number": 1.312, "median_distance_angstrom": 2.869}}, "Se": {"Sb": {"number": 1.475, "median_distance_angstrom": 2.638}, "Se": {"number": 0.033, "median_distance_angstrom": 2.366}, "Te": {"number": 0.55, "median_distance_angstrom": 2.586}}, "Te": {"Sb": {"number": 0.685, "median_distance_angstrom": 2.869}, "Se": {"number": 0.359, "median_distance_angstrom": 2.586}, "Te": {"number": 1.109, "median_distance_angstrom": 2.803}}}, "spectrum": {"note": "Near and below the gap it includes the defect states that so fast a quench leaves. There one cell's transition can dominate, and so coarse a mesh can exaggerate it. Points that those lowest transitions dominate are left out.", "photon_energy_ev": [0.9, 1.4, 1.9, 2.4, 2.9, 3.4, 3.9], "epsilon_2": [1.251, 5.865, 12.695, 15.846, 16.474, 14.976, 12.611]}, "each_cells_hse06_gap_between_levels_at_gamma_ev": [1.257, 1.013, 1.09, 0.539], "hse06_shift_of_the_spectrum_ev": 0.336, "each_cells_refractive_index": [3.715, 3.764, 4.117, 4.057], "notes_on_the_results": {"why_null": "Values of youngs_modulus_gpa and reuss_lower_bound_on_youngs_modulus_gpa that aren't known to be sound are left out.", "remarks": ["Cell 4 gave no response to a field. Its gap in r²SCAN is under 0.25 eV, at Γ or on a 2×2×2 mesh, which is too narrow for a response to a field.", "HSE06's highest filled and lowest empty levels at Γ may be a defect's.", "HSE06's shift is how much further apart it puts the six levels on each side of the gap, on average, than r²SCAN does.", "Tauc's line is fitted to the cells' mean r²SCAN spectrum of independent electrons, raised by HSE06's shift, where α is 100,000 to 400,000 cm⁻¹.", "The cells that have a spectrum have a mean density of 5.435 g/cm³.", "The index depends on the place and the shape of its cut. With a linear ramp from 0.2 eV below the cut to 0.2 eV above it, in place of the cap, it would be 3.973."]}, "run_times": ["melt and quench on a learned NEP in LAMMPS, and an anneal on PET-MAD-S 1.6, of which only 4 hot melts are used here, 6 runs (100 atoms): 999 to 1,128 s each on 4 vCPUs (AMD EPYC).", "r²SCAN+rVV10 dynamics in the DFT code, for one of a quench's four stages, 16 runs (100 atoms): 173 to 296 s each on one H100.", "r²SCAN+rVV10 relaxation, 4 runs (100 atoms): 97 to 523 s each on 8 vCPUs (AMD EPYC).", "r²SCAN optical spectrum and HSE06 levels in the DFT code, 4 runs (100 atoms): 253 to 386 s each on 16 vCPUs (Intel Xeon).", "r²SCAN+rVV10 elastic constants in the DFT code, with the ions' moves proposed by the learned potential PET-MAD-S 1.6, 4 runs (100 atoms): 211 to 320 s each on 16 vCPUs (AMD EPYC, Intel Xeon).", "r²SCAN response to a field in the DFT code, 3 runs (100 atoms): 24 to 35 s each on one H100.", "r²SCAN+rVV10 force constants in the DFT code, along moves proposed by the learned potential PET-MAD-S 1.6, 3 runs (100 atoms): 135 to 236 s each on 16 vCPUs (AMD EPYC, Intel Xeon)."]}